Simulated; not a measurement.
{"formula": "MnRhTe4", "space_group": "P2/m", "property": "magnetic ground state among collinear orders", "method": {"name": "r²SCAN+rVV10", "program": "dft", "known_error": "On metals of V to Ni other than oxides and halides in our tests, it told rightly whether a magnet has a net moment or is an antiferromagnet in 82 of 96, made strong magnets' net moments 14% too large on average, and gave moments to 13 of 22 that have no magnetic order. Its competing phases and elements may have used any of our builds. Put on one zero, their energies agreed within 0.13 meV per atom in nine of ten, but about one magnetic run in fifty ended in another state."}, "notes": ["The moments are spins alone, and a site's is that within a sphere whose radius is about 0.4 of its atom's shortest bond.", "A label such as Te1 counts that element's sites, in the structure's order.", "The values with spin–orbit coupling rest on a further run, with no atom moved and the spins started along c. All the others leave it out.", "Plain r²SCAN's moments in the antiferromagnetic metals that we tested were about right where the measured ones are large, but 1 to 2 μB too high where those are about 2 μB or less. Plain r²SCAN also gives moments, small or large, to many metals that have no magnetic order."], "caution": "Some of these results are doubtful; see the notes after them.", "values": {"magnetic_order": "antiferromagnetic", "kind_of_order_is_decided_in_this_method": true, "net_moment_μB_per_formula_unit": 0.0, "site_moments_μB": {"Mn": [3.61, -3.61], "Te1": [0.06, -0.06], "Te2": [0.12, -0.12]}, "with_spin_orbit": {"sizes_of_spin_moments_μB": {"Mn": 3.63}}, "without_it_on_the_same_k_points": {"sizes_of_spin_moments_μB": {"Mn": 3.62}}, "list_of_orders": [{"order": "the ground state's order (spins opposed in none of the Mn–Mn pairs at 3.95 Å, all at 5.62 Å and none at 6.81 Å)", "energy_meV_per_magnetic_atom": -17.4}, {"order": "spins opposed in none of the Mn–Mn pairs at 3.95 Å, none at 5.62 Å and all at 6.81 Å", "energy_meV_per_magnetic_atom": -14.2}, {"order": "spins opposed in none of the Mn–Mn pairs at 3.95 Å, all at 5.62 Å and all at 6.81 Å", "energy_meV_per_magnetic_atom": -10.8}, {"order": "parallel spins", "energy_meV_per_magnetic_atom": 0}, {"order": "spins opposed in all of the Mn–Mn pairs at 3.95 Å, none at 5.62 Å and all at 6.81 Å", "energy_meV_per_magnetic_atom": 29}]}, "structure": {"cell": {"a": 5.564, "b": 3.953, "c": 6.868, "beta": 90.03}, "sites": [["Mn", "1a", 0, 0, 0], ["Rh", "1f", 0, 0.5, 0.5], ["Te", "2m", 0.2507, 0, 0.3402], ["Te", "2n", 0.2531, 0.5, 0.8263]], "relaxed_in": "r²SCAN+rVV10", "starting_structure": "a calculated one from the Alexandria database"}, "ground_state": {"method": "r²SCAN+rVV10", "program": "dft", "energy_above_hull_meV_per_atom": 32}, "notes_on_the_results": {"notes": ["By their coarse meshes of k-points, the list's energies can be several meV off.", "Spins are parallel out to 3.95 Å, and opposed in all of the Mn–Mn pairs at 5.56 Å and in all at 6.83 Å. The spins form alternating (100) layers, 5.6 Å apart.", "This is the lowest state found from eight collinear starts. The list's distances and energies, per Mn, are from rougher runs with fewer k-points, on the structure relaxed from parallel spins. With the two compared states relaxed and with the full k-points, this state lies 19.2 meV per Mn below parallel spins. The list leaves out further states, from +41 up."]}}